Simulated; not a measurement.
{"formula": "HgGa4As4Se", "space_group": "R3m", "property": "point defect", "of": {"defect": "Ga on Hg's site"}, "method": {"name": "r²SCAN+rVV10 supercell at one k-point, searched from several starting structures in PBEsol, corrected for its size, and set against HSE06's band edges", "program": "VASP 6.6.1, with our DFT code for the band edges and the permittivity, and pydefect 0.10.1 for the correction"}, "notes": ["Charges from +1 to −1 were calculated, in a supercell of 70 atoms whose images lie 10.7 Å apart. There, at one mean-value k-point, away from Γ, VASP relaxed eleven defect structures with PBEsol, and then, with r²SCAN+rVV10, the best at each charge that the defect held. A relaxation stops, often at its first step in the second functional, once it is predicted to gain under 4 meV more in the first or 8 meV in the second, and that gain is counted. One that runs out of steps may have up to 50 meV left. The size correction (after Kumagai and Oba) uses a static permittivity of 14.7 to 15.8 by axis.", "Only the nearest neighbours are listed, so longer bonds may be left out.", "The remaining notes are on the crystal's structure and ground state.", "Without spin–orbit coupling, a narrow gap in r²SCAN+rVV10 of a compound of Sb, Te, Hg or Tl can be too wide as well as too narrow.", "With spin–orbit coupling a gap in r²SCAN+rVV10 is usually too narrow, so it needn't be nearer the real one than the gap without."], "caution": "Some of these results are doubtful; see the notes after them.", "values": {"host_band_gap_eV": 0.98, "stable_charges": [1, 0], "transition_levels": [{"charges": "+1/0", "above_valence_band_eV": 0.98, "below_conduction_band_eV": 0.0, "kind": "shallow donor"}], "formation_energy_with_fermi_level_at_valence_band_top_eV": {"+1": -0.53, "0": 0.45}, "formation_energy_with_fermi_level_in_mid_gap_eV": -0.04, "growth_for_these_energies": {"favours_the_defect": "most", "chemical_potentials_from_elements_at_0_K_eV": {"Ga": -0.88, "Hg": 0.0}, "in_equilibrium_with": ["the phases into which the crystal would decompose, in its place", "elemental As", "elemental Hg", "solid GaAs from the Materials Project"]}}, "structure": {"cell": {"a": 4.026, "c": 50.365}, "sites": [["Hg", "3a", 0, 0, 0], ["Ga", "3a", 0, 0, 0.1949], ["Ga", "3a", 0, 0, 0.3992], ["Ga", "3a", 0, 0, 0.5925], ["Ga", "3a", 0, 0, 0.7971], ["As", "3a", 0, 0, 0.0503], ["As", "3a", 0, 0, 0.2436], ["As", "3a", 0, 0, 0.4479], ["As", "3a", 0, 0, 0.8457], ["Se", "3a", 0, 0, 0.6402]], "relaxed_in": "r²SCAN+rVV10", "starting_structure": "a calculated one, made by putting other elements into a structure from the Materials Project or the Crystallography Open Database and relaxing it with the learned potential PET-OMat"}, "ground_state": {"method": "r²SCAN+rVV10", "program": "our DFT code", "energy_above_hull_meV_per_atom": 17, "magnetic_order": "none"}, "notes_on_the_results": {"notes": ["Aligned by the mean electrostatic potential, HSE06's valence-band top lies 0.18 eV below r²SCAN+rVV10's, and its conduction-band bottom 0.26 eV above r²SCAN+rVV10's, whose gap is 0.55 eV with the supercell's settings. These values leave out spin–orbit coupling, which narrows the ground state's gap by 0.11 eV. Unless it is said below, a deep level stays put while those edges move, so its depth changes by that edge's shift.", "The level (+1/0) is shallow: no deeper state of its electron was found by a search that began in PBEsol, and a hydrogen-like model with a calculated band mass of 0.067 free-electron masses binds it by under 0.01 eV.", "At a charge of +1, it has 3 Se at 2.42 Å and 1 As at 2.53 Å, where Hg had 1 As at 2.53 Å and 3 Se at 2.68 Å, and lies 0.3 Å off the site.", "These energies put the crystal 17 meV per atom above its competing phases of other formulas, which is within the functional's error, so it is taken as level with them, which narrows the chemical potentials' range or fixes them.", "At a charge of −1 the extra electrons spread widely from each of the search's usual starting structures that settled in PBEsol, whose conduction band lies too low. So four distorted starting structures were relaxed again at a k-point where that band lies 0.50 eV higher. The lowest structure that kept those electrons localised was relaxed in r²SCAN+rVV10 at the usual k-point, and kept them there too.", "With the Fermi level at the valence-band top, the formation energy is 2.47 eV at a charge of −1. By these runs that charge is never stable, and in a larger cell the defect may not keep it.", "With the Fermi level less than 0.53 eV above the valence-band top its energy is below zero, so it would form until it had pushed the Fermi level back."], "on_the_method": {"known_error": "This sort of defect wasn't checked systematically, but donors' levels deeper than 0.1 eV were 0.4 eV from measured ones on average, and anion vacancies' 0.6 eV; formation energies were 0.5 eV off for Schottky and Frenkel pairs, nearly all in halides, and a like calculation of neutral oxygen vacancies was 0.8 eV off."}}, "run_times": {"this_property": ["Our DFT code, r²SCAN single point, 2 runs (10 atoms): 11 s (49 k-points) and 15 s (196 k-points) on 4 vCPUs (AMD EPYC).", "Our DFT code, r²SCAN single point with band energies (10 atoms, 121 k-points, bands at 88 k-points): 20 s on 16 vCPUs (AMD EPYC).", "Our DFT code, r²SCAN single point with band energies (10 atoms, 121 k-points, bands at 3 k-points): 15 s on 4 vCPUs (AMD EPYC).", "Our DFT code, HSE06 single point (10 atoms, 100 k-points): 1.9 min on 16 vCPUs (AMD EPYC).", "Our DFT code, r²SCAN single point with band energies (10 atoms, 100 k-points, bands at 4 k-points): 12 s on 4 vCPUs (AMD EPYC).", "Our DFT code, r²SCAN DFPT Γ-point phonons, permittivity and Born charges with their ground state (10 atoms, 196 k-points, further k-points of its own for the field's response): 3.1 min on 16 vCPUs (AMD EPYC).", "pydefect, finite-size charge corrections, 11 runs: 2 to 3 s each on 4 vCPUs (AMD EPYC), summing to 28 s.", "Its runs, timed or not, include those on the perfect crystal, and any on an element, but not those behind its hull of competing phases."]}}